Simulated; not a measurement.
{"formula": "Ag3PO4", "space_group": "I-42m", "property": "surface energy and band edges", "of": {"face": "(1 0 1)", "terminations": ["half a plane of Ag, with O at 0.98 Å beneath it as cut", "half a plane of Ag, with O at 0.98 Å beneath it as cut"]}, "method": {"name": "r²SCAN on a slab", "program": "dft"}, "notes": ["The cut leaves half of one plane on each side, and a face that ends in a whole plane can have very different values.", "The cut breaks 15.2 Ag–O (2.34 to 2.36 Å) bonds per nm², for the two new faces together.", "The slab's two sides end in the same planes, but their atoms may lie differently, so its energy and stress are their means, and any pair of numbers has one for each.", "The slab is bare and stoichiometric. A learned potential (PET-OMat) chose its cut and starting positions, from which r²SCAN relaxed it, with its middle held.", "The remaining notes are on the crystal's structure and ground state.", "r²SCAN puts Cu's and Ag's filled d levels too high, so such a compound's gap is typically 0.8 to 1.5 eV too narrow, and can close."], "caution": "Some of these results are doubtful; see the notes after them.", "values": {"mean_surface_energy_J_per_m2": null, "ionisation_energy_eV": null, "electron_affinity_eV": null}, "structure": {"cell": {"a": 4.874, "c": 9.634}, "sites": [["Ag", "2a", 0, 0, 0], ["Ag", "4d", 0, 0.5, 0.25], ["P", "2b", 0, 0, 0.5], ["O", "8i", 0.1831, 0.1831, 0.4074]], "relaxed_in": "r²SCAN", "starting_structure": "a calculated one from the Open Quantum Materials Database", "slab": {"atoms": 80, "thickness_A": 21.7, "surface_cell": {"a": 5.92, "b": 9.09, "gamma": 102.1}}}, "ground_state": {"method": "r²SCAN", "program": "dft", "energy_above_hull_meV_per_atom": 35, "magnetic_order": "none"}, "notes_on_the_results": {"notes": ["More than 3.5 Å below the face, neighbouring atoms move 0.5 Å against each other as the slab relaxes, so it may no longer be a piece of this crystal. So its figures are unreliable, and none is given as a value.", "The remaining notes are on the crystal's structure and ground state.", "The crystal lies 35 meV per atom above another structure of this formula, one built by analogy with a form of Ag₃VO₄, in space group C2/c.", "Another structure of this formula, a measured one (COD 1007043) in space group P-43n, lies 23 meV per atom below the crystal."], "on_the_method": {"known_error": "None applies, since it gives no value."}}, "run_times": {"this_property": ["The learned potential PET-OMat, first guess at the structure, which DFT may not use (8 atoms): 13 s on 4 vCPUs (AMD EPYC).", "The learned potential PET-OMat, screening and relaxations of candidate slabs, 4 runs (at most 128 atoms): from 96 s (1 face) to 8.3 min (12 faces) on 16 vCPUs (Intel Xeon), summing to 15 min.", "r²SCAN single point, 13 runs: from 37 s (32 atoms, 25 k-points, cell with vacuum) to 7.9 min (72 atoms, 50 k-points, cell with vacuum) on 16 vCPUs (Intel Xeon), summing to 28 min.", "r²SCAN single point, 7 runs: from 12 s (8 atoms, 250 k-points) to 53 s (24 atoms, 25 k-points, cell with vacuum) on 4 vCPUs (Intel Xeon), summing to 3.6 min.", "r²SCAN relaxation in a fixed cell, 8 runs (cell with vacuum): from 24 s (24 atoms, 16 k-points, 6 steps) to 3.8 min (80 atoms, 12 k-points, 8 steps) on 16 vCPUs (Intel Xeon), summing to 16 min.", "r²SCAN single point with band energies, 4 runs (cell with vacuum): from 72 s (48 atoms, 25 k-points, bands at 22 k-points) to 4.3 min (80 atoms, 18 k-points, bands at 18 k-points) on 16 vCPUs (Intel Xeon), summing to 11 min.", "r²SCAN single point with band energies (8 atoms, 147 k-points, bands at 1 k-point): 6 s on 4 vCPUs (Intel Xeon).", "HSE06 single point with band energies (8 atoms, 147 k-points, bands at 3 k-points): 23 s on 16 vCPUs (Intel Xeon).", "HSE06 single point, 2 runs (9 k-points, cell with vacuum): 60 s (24 atoms) and 4.3 min (32 atoms) on 16 vCPUs (Intel Xeon).", "Together these used 20 vCPU-hours.", "These runs were for 5 cuts of its faces together."]}}